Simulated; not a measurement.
{"material": "amorphous Co₄₅Fe₂₉B₂₁Ta₅", "nominal_atomic_percent": {"B": 21.0, "Co": 45.0, "Fe": 29.0, "Ta": 5.0}, "how_its_cells_were_made": "The learned potential PET-OMat-S 1.0 cooled 4 melts of about 100 atoms (starting temperature 2500 to 2800 K) at 68 to 78 K/ps, with its pressure corrected to DFT's, to 45% of their starting temperature, and then to 300 K in a few ps. VASP, in r²SCAN at one k-point, with collinear spin from a ferromagnetic start, then relaxed each glass's atoms and volume at 0 K. So fast a quench leaves more disorder than a real glass has, and the composition may really crystallise or unmix.", "cell": "Number 4 of 4. One cell's values scatter about the glass's.", "atoms_in_the_cell": {"B": 21, "Co": 46, "Fe": 29, "Ta": 5}, "structure": {"method": "A learned potential's quench, relaxed in r²SCAN by VASP.", "cubic_cell_side_angstrom": 10.149, "positions_angstrom": {"B": [[8.55, 6.27, 8.36], [2.47, 6.72, 3.57], [6.22, 4.09, 0.27], [2.14, 5.63, 6.63], [6.35, 9.18, 6.9], [2.21, 4.29, 5.38], [9.19, 5.0, 1.02], [4.57, 1.53, 1.25], [6.92, 6.49, 5.1], [4.46, 1.85, 5.38], [7.72, 6.2, 3.46], [7.56, 1.05, 0.23], [0.69, 1.85, 8.08], [0.84, 1.68, 6.36], [3.55, 0.52, 5.91], [6.4, 6.19, 8.32], [6.08, 3.51, 3.2], [4.69, 2.62, 8.11], [0.18, 2.91, 3.42], [8.05, 2.72, 5.36], [0.93, 1.12, 0.8]], "Co": [[7.99, 3.01, 0.61], [9.44, 4.92, 3.02], [4.9, 3.71, 1.69], [0.09, 3.02, 1.4], [4.11, 7.93, 3.82], [1.35, 8.36, 4.08], [5.58, 5.37, 6.2], [1.4, 4.77, 0.8], [9.19, 8.14, 8.12], [7.36, 7.18, 6.99], [9.86, 3.78, 5.13], [6.63, 8.01, 3.57], [5.54, 8.19, 8.46], [1.66, 2.59, 9.6], [7.86, 8.85, 5.49], [3.66, 4.04, 6.92], [7.52, 0.19, 3.63], [7.3, 4.44, 4.51], [9.2, 2.34, 6.97], [1.49, 1.59, 2.84], [9.51, 1.37, 9.56], [8.93, 6.31, 5.06], [3.54, 5.79, 5.0], [3.57, 8.73, 9.72], [4.46, 3.71, 4.51], [2.68, 6.68, 0.12], [5.35, 0.76, 7.62], [7.65, 5.28, 9.81], [8.28, 6.89, 1.65], [1.56, 0.15, 9.08], [1.05, 5.99, 4.85], [0.05, 5.95, 7.15], [5.9, 2.95, 6.44], [2.61, 7.67, 5.97], [3.63, 9.3, 7.47], [7.14, 4.81, 2.01], [9.97, 6.45, 9.79], [6.48, 1.64, 1.97], [1.22, 3.6, 7.04], [6.32, 1.98, 4.42], [1.67, 9.94, 6.2], [5.76, 4.3, 8.42], [3.72, 1.15, 9.45], [2.89, 8.22, 1.92], [4.15, 1.74, 3.21], [7.41, 7.68, 9.72]], "Fe": [[2.83, 1.76, 7.43], [0.87, 9.56, 2.18], [9.81, 9.04, 0.1], [2.78, 2.84, 1.43], [2.92, 0.28, 1.3], [3.7, 4.0, 9.59], [1.8, 4.29, 3.3], [7.51, 9.25, 1.4], [9.77, 0.05, 7.45], [7.44, 2.31, 8.42], [1.87, 5.18, 8.65], [5.2, 5.98, 10.13], [5.72, 2.23, 9.89], [5.35, 9.96, 5.11], [3.95, 6.4, 7.89], [9.11, 0.9, 1.82], [2.31, 2.26, 5.04], [8.27, 2.75, 3.16], [10.12, 8.17, 5.89], [5.17, 9.84, 2.63], [5.21, 7.66, 5.87], [2.88, 10.04, 3.97], [9.09, 8.5, 3.31], [7.52, 9.93, 8.62], [7.44, 0.83, 6.26], [5.48, 5.8, 3.55], [3.53, 5.61, 2.06], [5.62, 9.97, 0.13], [5.38, 7.74, 1.46]], "Ta": [[1.5, 7.9, 8.24], [9.72, 3.96, 9.05], [9.85, 0.77, 4.61], [7.88, 4.63, 6.9], [0.7, 6.82, 2.03]]}}, "density": {"method": "The volume that VASP's r²SCAN gave after the learned potential's quench.", "known_error": "Against 31 measured amorphous metals it was 3% high on average, and its root-mean-square error in a change was 9%.", "g_per_cm3": 8.68}}